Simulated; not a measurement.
{"material": "amorphous Ge₁₆Si₁₁P₆Se₆₇", "family": "infrared chalcogenide glasses", "design": {"base": "Se", "second": "Ge", "second_percent": 16, "third": "P", "third_percent": 6, "fourth": "Si", "fourth_percent": 11}, "nominal_atomic_percent": {"Ge": 16.0, "P": 6.0, "Se": 67.0, "Si": 11.0}, "method": "A learned potential (a NEP) cooled 6 melts of about 100 atoms (starting temperature 1200 K) at 0.7 K/ps, under 0.3 GPa, and another, PET-MAD, annealed them. r²SCAN+rVV10 then relaxed each glass's atoms and volume at 0 K. The melts were cooled under a load, which was chosen to bring six trial glasses near their measured densities. So fast a quench leaves more disorder than a real glass has, and the composition may really crystallise or unmix. VASP then calculated the cells in r²SCAN+rVV10 at one k-point, without spin. A cell counts as relaxed if no force is over 0.15 eV/Å. A learned potential proposes how the ions follow a strain or a field, and directions in which it slides are pinned. That can leave one cell's modulus a fifth too high. The moduli are Voigt's averages, an upper bound. Neighbours are counted within 0.4 Å of the sum of their covalent radii but not across four-membered rings, and their means are over the atoms. The mean bond length averages each kind of bond's median. The formation energy is from the elements' crystals and molecules, whose runs had their own cutoff and k-meshes, with no correction. The electrons' responses are plain r²SCAN's. The spectrum is of independent electrons on a finer mesh, with the empty bands raised by HSE06's shift. Tauc's line is fitted where α is 100,000 to 400,000 per cm. The index is at 1550 nm, from that spectrum alone. The index leaves out the defects' absorption, below the Tauc gap or under 0.25 eV in r²SCAN. A nearly gapless cell's index can be a fifth from the others'.", "check_against_measurements": {"summary": "Against measurements on chalcogenide films and glasses, this method's mean error, and its root-mean-square error in a change, were: density 3% low and 4% (32 cases, and 1 with no value); Young's modulus 14% low and 20% (32 cases); index 7% high and 11% (18 cases); dielectric constant κ 4% high and 24% (8 cases, and 2 with no value); Tauc gap 22% low and 29% (27 cases). Over amorphous materials of all sorts, they were 1% high and 2% for 50 bond lengths, and 1% high and 13% for 53 coordination numbers. Between like materials the Tauc gap did no better than predicting no change. There were too few cases to judge dielectric constant κ. No formation energy or thermal conductivity was compared.", "properties": {"density": {"bar": "met", "least_change_taken_as_resolved": "10%"}, "Young's modulus": {"bar": "missed, with an error in a change of 20%, against a bar of 13% and 44% for predicting no change", "least_change_taken_as_resolved": "22%"}, "refractive index": {"bar": "missed, with an error in a change of 11%, against a bar of 3.5% and 22% for predicting no change", "least_change_taken_as_resolved": "13%"}, "mean bond length": {"bar": "missed, with an error in a change of 2.7% among films, against a bar of 2% and 22% for predicting no change", "least_change_taken_as_resolved": "4%"}, "mean coordination number": {"bar": "missed, with an error in a change of 13% (15% among films), against a bar of 10% and 69% for predicting no change", "least_change_taken_as_resolved": "17%"}}, "failed": {"Tauc gap, between like materials": "an error in a change of 29%, against a bar of 9% and 24% for predicting no change"}}, "remarks": ["Tauc's line is fitted to the cells' mean r²SCAN spectrum of independent electrons, raised by that much, where α is 100,000 to 400,000 cm⁻¹."], "density_g_per_cm3": {"mean": 3.707, "standard_error": 0.034, "cells": 6}, "youngs_modulus_gpa": {"mean": 12.282, "standard_error": 0.464, "cells": 6}, "refractive_index": {"mean": 2.317, "standard_error": 0.028, "cells": 4}, "static_dielectric_constant": {"mean": 6.975, "standard_error": 0.265, "cells": 4}, "tauc_gap_ev": {"mean": 1.602, "standard_error": 0.107, "cells": 4}, "mean_coordination": {"mean": 2.593, "standard_error": 0.004, "cells": 6}, "mean_bond_length_angstrom": {"mean": 2.336, "standard_error": 0.001, "cells": 6}, "formation_energy_ev_per_atom": {"mean": -0.229, "standard_error": 0.003, "cells": 6}, "reuss_lower_bound_on_youngs_modulus_gpa": 9.78, "neighbours": {"Ge": {"Ge": {"number": 0.021, "median_distance_angstrom": 2.475}, "P": {"number": 0.062, "median_distance_angstrom": 2.378}, "Se": {"number": 3.844, "median_distance_angstrom": 2.38}}, "P": {"Ge": {"number": 0.167, "median_distance_angstrom": 2.378}, "P": {"number": 0.111, "median_distance_angstrom": 2.22}, "Se": {"number": 2.778, "median_distance_angstrom": 2.298}, "Si": {"number": 0.083, "median_distance_angstrom": 2.256}}, "Se": {"Ge": {"number": 0.918, "median_distance_angstrom": 2.38}, "P": {"number": 0.249, "median_distance_angstrom": 2.298}, "Se": {"number": 0.179, "median_distance_angstrom": 2.356}, "Si": {"number": 0.649, "median_distance_angstrom": 2.288}}, "Si": {"P": {"number": 0.045, "median_distance_angstrom": 2.256}, "Se": {"number": 3.955, "median_distance_angstrom": 2.288}}}, "spectrum": {"note": "Near and below the gap it includes the defect states that so fast a quench leaves.", "photon_energy_ev": [0.6, 1.1, 1.6, 2.1, 2.6, 3.1, 3.6, 4.1, 4.6], "epsilon_2": [0.0, 0.054, 0.064, 0.384, 1.364, 2.911, 3.969, 4.239, 4.95]}, "notes_on_the_results": {"remarks": ["HSE06's highest filled and lowest empty levels at Γ, which may be a defect's, lie 1.37, 1.77, 0.98, 2.25 eV apart in the cells. It puts the six levels on each side of the gap 0.60 eV further apart, on average, than r²SCAN does.", "The cells' own indices are 2.362, 2.326, 2.347, 2.233, and those cells' mean density is 3.690 g/cm³."]}, "run_times": ["melt and quench on a learned NEP in LAMMPS, and an anneal on PET-MAD-S 1.6, 6 runs (100 atoms): 958 to 1,242 s each on 4 vCPUs (AMD EPYC).", "r²SCAN+rVV10 relaxation in VASP, 6 runs (100 atoms): 321 to 1,510 s each on 16 vCPUs (AMD EPYC, Intel Xeon).", "r²SCAN response to a field in VASP, 4 runs (100 atoms): 1,529 to 4,507 s each on 16 vCPUs (AMD EPYC).", "r²SCAN+rVV10 force constants in VASP, 4 runs (100 atoms): 351 to 1,424 s each on 16 vCPUs (AMD EPYC, Intel Xeon).", "r²SCAN+rVV10 elastic constants in VASP, 6 runs (100 atoms): 840 to 1,591 s each on 16 vCPUs (AMD EPYC, Intel Xeon).", "HSE06 levels in VASP, 4 runs (100 atoms): 150 to 216 s each on 16 vCPUs (AMD EPYC).", "r²SCAN optical spectrum in VASP, 4 runs (100 atoms): 397 to 624 s each on 16 vCPUs (AMD EPYC)."]}